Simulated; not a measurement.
{"formula": "Sm3(BO3)S3", "space_group": "P-1", "property": "relaxed structure and formation energy", "method": {"name": "r²SCAN", "program": "our DFT code", "known_error": "On compounds of trivalent lanthanides with 4f in the core in our tests, it missed measured volumes by 1.5% and five formation enthalpies by 0.1 eV per atom on average. Its competing phases and elements may have used any of our builds. Put on one zero, their energies agreed within 0.13 meV per atom in nine of ten, but about one magnetic run in fifty ended in another state."}, "notes": ["A learned potential took the relaxation's first steps, and DFT finished it. No distortion of lower symmetry was looked for, except any that an order of spins or orbitals brings, so the crystal may be unstable against one.", "The hull is built from a list of measured and predicted phases of these elements, in the same method. Most of those were relaxed by a learned potential and then loosely by DFT, which in a few left the potential's cell as it was.", "A label such as Sm1 counts that element's sites, in the structure's order.", "Our list of phases has no other structure of this formula, so none was compared.", "Sm is calculated as trivalent, with its 4f electrons held in the core, so their moment and levels are left out. Its PAW file is pslibrary's, regenerated with an added f projector that was set by agreement with VASP.", "Holding 4f in the core leaves false steps in formation energy from one lanthanide to the next. In our tests against measurement, and relative to La₂O₃, the sesquioxides in plain r²SCAN are bound too weakly by 0.4 eV for each Pr, 0.25 for Nd and 0.1 for Sm, and too strongly by up to 0.1 for Tb to Er and 0.2 for Tm. Gd's and Lu's, with 4f in the valence, are 0.15 and 0.2 too weak on that scale. The steps are smaller in alloys. The energy above the hull mostly cancels these steps. A frozen 4f shell overstates the lanthanides' contraction. In our r²SCAN tests against measured cells, insulators' volumes were typically 2% too large with Pr or Nd and 1 to 2% too small with Dy to Tm, against 0.5% too large with Y, La or Lu. Sm's empty 4f level may really lie below the conduction band, and narrow the gap.", "The gap in r²SCAN is typically 20 to 30% too narrow, by our tests."], "values": {"formation_energy_eV_per_atom": -2.875, "energy_above_hull_meV_per_atom": 0, "band_gap_eV": 1.84, "gap_is_direct": false, "least_direct_gap_eV": 1.86, "density_g_per_cm3": 5.79, "volume_Å3_per_atom": 17.4, "magnetic_order_without_4f_moments": "none", "dimensions_of_bonding": 3, "is_polar": false, "nearest_neighbours_Å": {"B–O": 1.37, "Sm–O": 2.3, "Sm–S": 2.8}, "neighbours": {"Sm1": "4 O at 2.30 to 2.53 Å and 3 S (1 at 2.80, 1 at 2.85 and 1 at 2.94 Å) [1 more O at 2.98 Å]", "Sm2": "3 O (1 at 2.48, 1 at 2.53 and 1 at 2.58 Å) and 6 S at 2.88 to 3.12 Å", "Sm3": "1 O at 2.43 Å and 6 S at 2.81 to 2.87 Å", "B": "3 O (2 at 1.37 and 1 at 1.38 Å)", "O1": "1 B at 1.37 Å and 2 Sm at 2.30 and 2.37 Å", "O2 and O3": "1 B at 1.37 to 1.38 Å and 3 Sm at 2.39 to 2.58 Å", "S1 and S2": "5 Sm at 2.80 to 3.12 Å", "S3": "5 Sm at 2.82 to 2.97 Å"}, "shortest_distances_of_other_pairs_Å": {"Sm–B": 2.81, "Sm–Sm": 3.77}, "lowest_mixture_of_other_formulas": [{"formula": "Sm2S3", "space_group": "Pnma", "share_of_atoms": 0.5, "formation_energy_eV_per_atom": -2.403, "structure_is_from": "the Materials Project"}, {"formula": "SmBO3", "space_group": "C2/c", "share_of_atoms": 0.5, "formation_energy_eV_per_atom": -3.336, "structure_is_by_analogy": true}], "energy_above_that_mixture_meV_per_atom": -5}, "structure": {"cell": {"a": 4.03, "b": 7.663, "c": 11.272, "alpha": 91.27, "beta": 91.21, "gamma": 90.53}, "sites": [["Sm", "2i", 0.2258, 0.2408, 0.0051], ["Sm", "2i", 0.2302, 0.6302, 0.677], ["Sm", "2i", 0.2636, 0.1397, 0.6481], ["B", "2i", 0.3912, 0.5587, 0.1483], ["O", "2i", 0.2657, 0.6261, 0.0451], ["O", "2i", 0.2787, 0.4017, 0.1892], ["O", "2i", 0.324, 0.365, 0.8027], ["S", "2i", 0.2372, 0.6261, 0.4172], ["S", "2i", 0.2524, 0.9402, 0.8606], ["S", "2i", 0.2535, 0.1159, 0.3949]], "relaxed_in": "r²SCAN", "before_relaxation": {"source": "a calculated one from the Materials Project", "space_group": "P-1", "cell": {"a": 4.051, "b": 7.715, "c": 11.311, "alpha": 91.05, "beta": 91.44, "gamma": 90.57}, "sites": [["Sm", "2i", 0.2271, 0.2382, 0.0057], ["Sm", "2i", 0.2295, 0.63, 0.6761], ["Sm", "2i", 0.2653, 0.1392, 0.6474], ["B", "2i", 0.3909, 0.5602, 0.1485], ["O", "2i", 0.265, 0.6292, 0.0455], ["O", "2i", 0.2811, 0.4016, 0.1889], ["O", "2i", 0.3248, 0.3634, 0.8012], ["S", "2i", 0.2346, 0.6269, 0.4178], ["S", "2i", 0.2512, 0.9411, 0.8607], ["S", "2i", 0.2531, 0.116, 0.3949]]}}, "notes_on_the_results": {"notes": ["Through its 4 O and 3 S, Sm1 shares edges with 7 Sm and 1 B, and corners with 4 Sm and 2 B. Through its 3 O and 6 S, Sm2 shares faces with 4 Sm, edges with 6 Sm and 1 B, and corners with 6 Sm and 1 B. Through its 1 O and 6 S, Sm3 shares faces with 2 Sm, edges with 7 Sm, and corners with 6 Sm and 1 B. Through its 3 O, B shares edges with 2 Sm, and corners with 4 Sm.", "The formation energy is relative to rhombohedral Sm, α-rhombohedral B, O₂ molecules and orthorhombic S₈.", "The relaxed crystal is itself among the listed phases, one from the Materials Project, and the Materials Project or the COD lists a sample in its space group.", "No moments survive from a start with parallel spins.", "The band gap is indirect, from Γ to the zone-boundary point k = (0, 0, 0.5). At their nearest, the two edges' k-points lie 0.28 Å⁻¹ apart. The least direct gap lies at Γ. Here k is in the reciprocal axes of the conventional cell."]}, "run_times": {"relaxation_and_ground_state": ["The learned potential PET-OMat, first guess at the structure, which DFT may not use (20 atoms): 10 s on 4 vCPUs (Intel Xeon).", "Our DFT code, r²SCAN single point, 2 runs (20 atoms): 11 s (24 k-points, spin-polarised) and 14 s (120 k-points) on 16 vCPUs (AMD EPYC).", "Our DFT code, r²SCAN relaxation (20 atoms, 24 k-points, 6 steps): 13 s on 16 vCPUs (Intel Xeon).", "Our DFT code, r²SCAN single point with band energies, 2 runs (20 atoms, 24 k-points): 13 s (bands at 29 k-points) and 14 s (bands at 125 k-points) on 16 vCPUs (AMD EPYC).", "Together these used 18 vCPU-minutes."]}}